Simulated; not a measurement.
{"material": "amorphous Si₇₇K₂₃ oxide", "nominal_atomic_percent": {"K": 8.66, "O": 62.34, "Si": 29.0}, "how_its_cells_were_made": "The learned potential PET-MAD-S 1.6 cooled 6 melts of about 100 atoms (starting temperature 4000 to 4400 K) at 89 to 98 K/ps, with its pressure corrected to DFT's, to 45% of their starting temperature, and then to 300 K in a few ps. VASP, in r²SCAN+rVV10 without spin, then relaxed each glass's atoms and volume at 0 K. Springs kept the hot anions from pairing. So fast a quench leaves more disorder than a real glass has, and the composition may really crystallise or unmix.", "cell": "Number 3 of 6. One cell's values scatter about the glass's.", "atoms_in_the_cell": {"K": 8, "O": 62, "Si": 29}, "structure": {"method": "A learned potential's quench, last relaxed in r²SCAN+rVV10 by our DFT code.", "cubic_cell_side_angstrom": 11.55, "positions_angstrom": {"K": [[1.46, 8.01, 5.47], [5.65, 7.57, 2.02], [4.36, 1.63, 9.35], [10.31, 6.8, 8.25], [5.73, 8.12, 7.87], [10.92, 10.16, 10.86], [1.67, 9.22, 2.46], [9.56, 9.42, 6.33]], "O": [[9.54, 2.77, 11.29], [5.61, 10.3, 0.91], [5.91, 8.29, 10.86], [3.49, 5.84, 0.05], [7.93, 7.65, 9.25], [11.12, 5.28, 0.67], [3.26, 10.68, 5.19], [3.75, 5.64, 7.75], [2.46, 4.35, 5.88], [9.7, 5.12, 3.89], [5.87, 5.8, 4.22], [9.57, 0.8, 1.54], [11.28, 2.82, 1.65], [6.56, 3.34, 11.34], [7.53, 4.01, 4.78], [0.04, 0.33, 8.58], [9.49, 2.46, 4.75], [4.26, 10.29, 10.15], [5.86, 10.16, 5.21], [1.74, 10.01, 9.19], [6.99, 10.6, 7.51], [6.23, 5.36, 6.8], [4.49, 3.52, 4.38], [4.75, 11.34, 3.16], [10.62, 7.66, 1.69], [4.92, 0.52, 6.67], [2.44, 0.2, 7.49], [8.46, 7.4, 3.07], [9.83, 0.63, 6.58], [6.08, 3.78, 2.37], [1.45, 5.88, 9.99], [6.89, 10.6, 10.18], [0.48, 9.94, 6.82], [1.78, 3.92, 8.39], [9.8, 2.25, 8.67], [9.25, 9.8, 2.04], [4.57, 3.28, 7.01], [8.16, 7.97, 0.51], [1.14, 6.27, 7.21], [4.06, 5.39, 2.52], [8.14, 6.52, 5.47], [7.28, 11.48, 2.56], [4.1, 8.74, 3.63], [1.84, 4.4, 1.73], [8.77, 3.18, 2.36], [9.07, 11.28, 8.94], [5.61, 1.38, 1.19], [10.51, 7.58, 4.83], [1.11, 3.46, 10.99], [9.38, 11.48, 4.09], [10.84, 4.41, 9.46], [2.96, 1.76, 5.48], [2.07, 10.17, 0.24], [3.0, 8.07, 10.29], [6.87, 1.38, 8.83], [10.76, 7.53, 10.63], [8.26, 4.25, 9.52], [6.89, 5.92, 11.05], [4.09, 3.41, 0.73], [1.36, 7.19, 0.67], [7.4, 0.83, 5.55], [5.63, 4.45, 9.18]], "Si": [[4.5, 10.11, 4.24], [7.41, 11.48, 8.9], [0.91, 4.4, 9.66], [6.32, 11.35, 6.23], [5.06, 4.68, 7.7], [0.53, 4.0, 0.88], [6.97, 5.42, 5.36], [11.29, 6.91, 0.4], [3.32, 4.75, 1.22], [3.59, 3.22, 5.68], [2.33, 6.8, 10.98], [10.09, 0.75, 8.19], [8.87, 11.28, 2.55], [5.65, 9.89, 10.89], [9.75, 2.41, 1.31], [5.79, 11.52, 1.96], [2.71, 9.69, 10.45], [8.99, 1.01, 5.26], [5.14, 4.6, 3.41], [9.1, 8.19, 1.8], [9.35, 6.69, 4.31], [3.36, 0.38, 6.2], [5.63, 2.97, 1.04], [2.19, 5.14, 7.3], [6.85, 4.51, 10.26], [8.89, 3.72, 3.91], [9.6, 3.39, 9.78], [7.36, 7.47, 10.69], [1.14, 10.82, 7.92]]}}, "density": {"method": "The volume that VASP's r²SCAN+rVV10 gave after the learned potential's quench.", "known_error": "It was 4% from the measured density (root mean square) in 45 oxide glasses and dense films.", "g_per_cm3": 2.28}, "thermal_conductivity": {"method": "Calculated by the harmonic theory of Allen and Feldman, in r²SCAN+rVV10 without spin, by our plane-wave PAW DFT code. That relaxed the cell's atoms again at its volume, to 0.003 eV/Å, and found its force constants by perturbation theory, at 500 eV and Γ. They were interpolated to 4×4×4 wavevectors, with the long-ranged forces of the Born charges. A mode's diffusivity sums its couplings to the others by the heat flux, and we gave that sum's delta function a Gaussian's standard deviation of 1.4 meV, which is four spacings of the lower half of the modes. The modes have Bose–Einstein statistics, and the structure is frozen at every temperature. Anharmonicity, the long free paths of sound waves, any electrons' heat and a film's interfaces are left out.", "known_error": "It usually reads low, and it failed its check on films. For about 55 bulk oxide glasses at room temperature, it gave a median 0.8 of the measured value, and 0.65 to 1.1 for eight in ten. About a quarter of those were measured as diffusivities, which we multiplied by our own heat capacities. For 19 oxide and nitride films the median was 0.8 too, but that range was 0.5 to 1.6, and it predicted the changes between one laboratory's films no better than assuming none. In–Zn and In–Ga–Zn oxides read 0.45 to 0.75, and no oxide of Hf or Zr could be checked. Other temperatures are nearly unchecked, and the cold values can be much lower still, as Si₃N₄'s was at 100 K.", "at_300_k_w_per_m_k": 0.815, "along_x_y_and_z_at_300_k_w_per_m_k": [0.835, 0.741, 0.87], "by_temperature_w_per_m_k": {"100 K": 0.425, "150 K": 0.577, "200 K": 0.682, "250 K": 0.758, "300 K": 0.815, "400 K": 0.894, "500 K": 0.944, "600 K": 0.977}}, "dielectric_response": {"method": "Perturbation theory in r²SCAN+rVV10 by our DFT code, on a shifted 2×2×2 mesh, with the ions' part from the harmonic modes at Γ. One soft mode can dominate that part in a cell.", "known_error": "These weren't themselves checked against measurements. In 356 oxide cells both constants were a median 2% above those of a method in VASP, whose static constant erred by about 25% against measured oxides. That one was 1.6 to 1.8 times too high for five of nine films with much La or Zr, and only 0.4 to 0.6 of the four highest measured constants, those of Nb₂O₅, SrTa₂O₆, LaLuO₃ and a bismuth borate.", "electronic_dielectric_constant": 2.18, "static_dielectric_constant": 5.07, "mean_born_charges_e": {"K": 1.17, "O": -1.61, "Si": 3.11}}, "run_times": ["r²SCAN+rVV10 relaxation, perturbation theory with a field and Allen–Feldman sums in our DFT code (99 atoms): 465 s on 16 vCPUs (AMD EPYC)."]}